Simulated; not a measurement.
{"formula": "TiSnGeO6", "space_group": "P-31c", "property": "relaxed structure and formation energy", "method": {"name": "r²SCAN", "program": "dft", "known_error": "On oxides and halides in our tests, it missed measured formation enthalpies by 0.07 eV per atom and volumes by 1% on average. Its competing phases and elements may have used any of our builds. Put on one zero, their energies agreed within 0.13 meV per atom in nine of ten, but about one magnetic run in fifty ended in another state."}, "notes": ["A learned potential took the relaxation's first steps, and DFT finished it. No distortion of lower symmetry was looked for, except any that an order of spins or orbitals brings, so the crystal may be unstable against one.", "The values with spin–orbit coupling rest on a further run, with no atom moved. All the others leave it out.", "The hull is built from a list of measured and predicted phases of these elements, in the same method. Most of those were relaxed by a learned potential and then loosely by DFT, which in a few left the potential's cell as it was.", "In our tests the cohesive energies of 22 transition metals missed by 0.4 eV per atom on average, and a compound carries its elements' errors in proportion.", "Our list of phases has no other structure of this formula, so none was compared.", "The gap in r²SCAN is typically 20 to 30% too narrow, by our tests."], "structure": {"cell": {"a": 4.95, "c": 8.871}, "sites": [["Ti", "2c", "1/3", "2/3", 0.25], ["Sn", "2b", 0, 0, 0], ["Ge", "2d", "2/3", "1/3", 0.25], ["O", "12i", 0.0093, 0.3528, 0.6331]], "relaxed_in": "r²SCAN", "before_relaxation": {"source": "a calculated one from the Alexandria database", "space_group": "P-31c", "cell": {"a": 5.018, "c": 8.979}, "sites": [["Ti", "2c", "1/3", "2/3", 0.25], ["Sn", "2b", 0, 0, 0], ["Ge", "2d", "2/3", "1/3", 0.25], ["O", "12i", 0.0078, 0.353, 0.6332]]}}, "values": {"formation_energy_eV_per_atom": -2.275, "energy_above_hull_meV_per_atom": 63, "cohesive_energy_eV_per_atom": 5.48, "band_gap_eV": 2.92, "gap_is_direct": false, "least_direct_gap_eV": 3.16, "density_g_per_cm3": 5.91, "volume_Å3_per_atom": 10.46, "magnetic_order": "none", "formation_energy_with_spin_orbit_eV_per_atom": -2.272, "band_gap_with_spin_orbit_eV": 2.92, "least_direct_gap_with_spin_orbit_eV": 3.16, "dimensions_of_bonding": 3, "is_polar": false, "nearest_neighbours_Å": {"Ge–O": 1.89, "Ti–O": 1.95, "Sn–O": 2.09}, "neighbours": {"Ti": "6 O at 1.95 Å [TiO₆ octahedron, angles 82 to 94°]", "Sn": "6 O at 2.09 Å [SnO₆ octahedron]", "Ge": "6 O at 1.89 Å [GeO₆ octahedron, angles 85 to 93°]", "O": "1 Ge at 1.89 Å, 1 Ti at 1.95 Å and 1 Sn at 2.09 Å"}, "shortest_distances_of_other_pairs_Å": {"Ti–Ge": 2.86, "Ti–Sn": 3.62, "Sn–Ge": 3.62}, "lowest_mixture_of_other_formulas": [{"formula": "GeO2", "space_group": "P4_2/mnm", "share_of_atoms": 0.333, "formation_energy_eV_per_atom": -1.818, "structure_is_from": "the Materials Project"}, {"formula": "SnO2", "space_group": "P4_2/mnm", "share_of_atoms": 0.333, "formation_energy_eV_per_atom": -1.869, "structure_is_from": "the Materials Project"}, {"formula": "TiO2", "space_group": "I4_1/amd", "share_of_atoms": 0.333, "formation_energy_eV_per_atom": -3.326, "structure_is_from": "the Materials Project"}], "energy_above_that_mixture_meV_per_atom": 63}, "notes_on_the_results": {"notes": ["Through its 6 O, Ti shares edges with 3 Ge, and corners with 6 Sn. Through its 6 O, Sn shares corners with 6 Ti and 6 Ge. Through its 6 O, Ge shares edges with 3 Ti, and corners with 6 Sn.", "The formation energy is relative to ω-Ti (lower in r²SCAN than its usual form), grey Sn, diamond Ge and O₂ molecules.", "The TiO₂ in the mixture lies 14 meV per atom below its usual form, which is in space group P4_2/mnm (COD 9001681).", "No moments survive from a start with parallel spins.", "The band gap is indirect, from a point near k = (0.11, 0.04, 0) to a point near k = (0.33, 0.33, 0.4). The least direct gap lies at a point near k = (0.67, −0.33, 0.47). Here k is in the reciprocal axes of the conventional cell."]}, "run_times": {"relaxation_and_ground_state": ["The learned potential PET-MAD, first guess at the structure, which DFT may not use (18 atoms): 19 s on 4 vCPUs (AMD EPYC).", "r²SCAN single point, 3 runs (18 atoms): from 6 s (48 k-points) to 15 s (320 k-points) on 4 vCPUs (AMD EPYC), summing to 33 s.", "r²SCAN relaxation (18 atoms, 75 k-points, 5 steps): 11 s on 4 vCPUs (AMD EPYC).", "r²SCAN single point with band energies (18 atoms, 75 k-points, bands at 70 k-points): 8 s on 16 vCPUs (AMD EPYC).", "r²SCAN single point with band energies (18 atoms, 75 k-points, bands at 24 k-points): 12 s on 4 vCPUs (AMD EPYC).", "r²SCAN+SOC single point with band energies (18 atoms, 48 k-points, bands at 13 k-points): 10 s on 16 vCPUs (AMD EPYC).", "Together these used 9.8 vCPU-minutes."]}}